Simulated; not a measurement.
{"formula": "Zr3Zn2Al4", "space_group": "C2/m", "property": "Bader charges", "method": {"name": "r²SCAN, with Bader's analysis of the density", "program": "our DFT code", "known_error": "In our tests on over 100 crystals, our DFT code's and VASP's mean charges of an element differed by 0.01 e in the median, and by about 0.3 e at most, in perchlorates, where our DFT code's match a calculation with all the electrons."}, "notes": ["Sites are numbered by element in the order of the structure's list, and are given only where an element's atoms differ by 0.05 e or more.", "A Bader charge is not an oxidation state: in a salt it's usually smaller, and in an alloy it also counts how the atoms share the space.", "Our own script averages the atoms' charges, and gives any maximum of the density on a bond between two like atoms of a non-metal or metalloid to those atoms.", "Electrons between the atoms, as in an electride, count as an atom's unless the density has a maximum there."], "structure": {"cell": {"a": 9.91, "b": 4.349, "c": 8.187, "beta": 116.18}, "sites": [["Zr", "2a", 0, 0, 0], ["Zr", "4i", 0.3357, 0, 0.3325], ["Zn", "4i", 0.385, 0, 0.7174], ["Al", "4i", 0.0585, 0, 0.388], ["Al", "4i", 0.2781, 0, 0.9402]], "relaxed_in": "r²SCAN", "starting_structure": "a calculated one from the Alexandria database"}, "values": {"mean_charges_e": {"Zr": 1.17, "Zn": -1.51, "Al": -0.13}, "charges_of_unlike_sites_e": {"Al1": 0.04, "Al2": -0.29}, "mean_basin_volumes_Å3": {"Zr": 16.2, "Zn": 21.3, "Al": 16.8}}, "ground_state": {"method": "r²SCAN", "program": "our DFT code", "energy_above_hull_meV_per_atom": 40, "magnetic_order": "none"}, "run_times": {"this_property": ["Our DFT code, r²SCAN single point with Bader charges (9 atoms, 576 k-points): 12 s on 16 vCPUs (AMD EPYC)."]}}